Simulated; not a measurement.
{"formula": "TlZr2TaO8", "space_group": "Cmmm", "property": "orbital make-up of the electronic states", "method": {"name": "r²SCAN, with Löwdin's projections of the states", "program": "our DFT code", "known_error": "In our tests on 61 crystals, our DFT code and VASP agreed within 0.05 eV on a centre and 1 point on a share nine times in ten, but another choice of orbitals often changes a share by 10 to 60% of itself, and typically moves a centre by 0.1 eV, or by 0.3 for an early metal's d and 0.7 for a metal's p."}, "notes": ["Our DFT code projects the states on free atoms' orbitals, made orthogonal by Löwdin's method, and our own script averages over energy, so counts and shares are approximate.", "A shell's centre is the mean energy of the middle 80% of its filled states, over all its element's atoms, and its marks are the means around their 10% and 90% points. Its count includes its share of the bonds, so a formally empty shell has one too.", "What a shell has below the lowest energy that is counted, as in the 2s bands of N, O and F, is left out, so its count can be short.", "Energies are from the valence-band top, and states are counted down to −12 eV, or −17 for Tl 6s. A shell may have gaps between its marks, so its centre is a mean and needn't be a level. Weight in a distant band can pull a mark far out, and the centre too.", "The shares of the highest filled and the lowest empty state are means over any states that are degenerate with them. Those within 0.3 eV can differ, since a flatter band nearby can outweigh that state.", "The rest of the states lies in shells that aren't named, such as most elements' outer s, or in no orbital, as between the atoms. Most metals' empty p shells aren't projected on, so their neighbours' counts and shares take in part of that weight.", "These states are calculated without spin–orbit coupling, which would split Ta 5d and Tl 6p.", "The remaining notes are on the crystal's structure and ground state.", "The gap in r²SCAN is typically 20 to 30% too narrow, by our tests."], "values": {"filled_shells": {"Tl 6s": {"electrons_per_atom": 0.7, "centre_eV": -5.63, "lower_mark_eV": -6.2, "upper_mark_eV": -3.1}, "Tl 6p": {"electrons_per_atom": 0.7, "centre_eV": -3.39, "lower_mark_eV": -4.6, "upper_mark_eV": -1.6}, "Zr 4d": {"electrons_per_atom": 1.7, "centre_eV": -3.26, "lower_mark_eV": -4.9, "upper_mark_eV": -1.5}, "Ta 5d": {"electrons_per_atom": 2.3, "centre_eV": -3.76, "lower_mark_eV": -5.0, "upper_mark_eV": -1.8}, "O 2p": {"electrons_per_atom": 4.9, "centre_eV": -2.32, "lower_mark_eV": -4.6, "upper_mark_eV": -0.7}}, "shares_within_0.3_eV_of_the_valence_band_top_percent": {"O 2p": 96, "Zr 4d": 1, "the rest": 2}, "shares_within_0.3_eV_of_the_conduction_band_bottom_percent": {"Tl 6s": 44, "Ta 5d": 18, "Zr 4d": 16, "O 2p": 12, "the rest": 11}, "shares_of_the_highest_filled_state_percent": {"O 2p": 99}, "shares_of_the_lowest_empty_state_percent": {"Tl 6s": 45, "Ta 5d": 18, "Zr 4d": 16, "O 2p": 9, "the rest": 13}}, "structure": {"cell": {"a": 6.806, "b": 6.888, "c": 6.612}, "sites": [["Tl", "2a", 0, 0, 0], ["Zr", "4l", 0, 0.5, 0.2528], ["Ta", "2d", 0, 0, 0.5], ["O", "4g", 0.3142, 0, 0], ["O", "4h", 0.2965, 0, 0.5], ["O", "8n", 0, 0.1981, 0.2823]], "relaxed_in": "r²SCAN", "starting_structure": "a calculated one from the Alexandria database"}, "ground_state": {"method": "r²SCAN", "program": "our DFT code", "energy_above_hull_meV_per_atom": 59, "magnetic_order": "none"}, "run_times": {"this_property": ["Our DFT code, r²SCAN single point with density of states (12 atoms, 100 k-points, 1,296-point k-mesh for the density of states): 18 s on 16 vCPUs (Intel Xeon)."]}}